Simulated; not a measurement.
{"formula": "CrCo2Ni5", "space_group": "Pbam", "property": "relaxed structure and formation energy", "method": {"name": "r²SCAN", "program": "dft", "known_error": "On magnetic metals in our tests, it missed measured formation enthalpies by 0.08 eV per atom and volumes by 2% on average. Its competing phases and elements may have used any of our builds. Put on one zero, their energies agreed within 0.13 meV per atom in nine of ten, but about one magnetic run in fifty ended in another state."}, "notes": ["A learned potential took the relaxation's first steps, and DFT finished it. No distortion of lower symmetry was looked for, except any that an order of spins or orbitals brings, so the crystal may be unstable against one.", "The hull is built from a list of measured and predicted phases of these elements, in the same method. Most of those were relaxed by a learned potential and then loosely by DFT, which in a few left the potential's cell as it was.", "In our tests the cohesive energies of 22 transition metals missed by 0.4 eV per atom on average, and a compound carries its elements' errors in proportion.", "The states at the Fermi level are averaged over about 0.1 eV.", "A label such as Ni1 counts that element's sites, in the structure's order.", "The formation energy is relative to antiferromagnetic bcc Cr, ferromagnetic fcc Co (lower in r²SCAN than its usual form) and ferromagnetic fcc Ni.", "Our list of phases has no other structure of this formula, so none was compared.", "r²SCAN puts the magnetic metals Cr, Fe and Co too low in energy beside many of their compounds, so one that has been made can seem unstable, most of all where that element is among its competing phases. In our tests, the formation energies of CoSb, Co₂P, Zr₂Co, HfCo₂, FeGe, FeSi and Cr₃Si lay about 0.1 to 0.2 eV per atom above measured ones, but those of Pt's alloys with Cr or Fe (CrPt₃, FePt, FePt₃ and Fe₃Pt) lay about as far below.", "r²SCAN can give a metal moments that are too large, or that the real one lacks, and can choose the wrong order."], "values": {"formation_energy_eV_per_atom": 0.079, "energy_above_hull_meV_per_atom": 92, "cohesive_energy_eV_per_atom": 4.45, "band_gap_eV": 0.0, "states_at_fermi_level_per_eV_per_atom": 1.1, "unenhanced_sommerfeld_coefficient_mJ_per_K2_per_mol_of_atoms": 2.59, "density_g_per_cm3": 8.82, "volume_Å3_per_atom": 10.91, "magnetic_order": "ferrimagnetic", "kind_of_order_is_decided_in_this_method": true, "net_moment_μB_per_formula_unit": 3.49, "dimensions_of_bonding": 3, "is_polar": false, "nearest_neighbours_Å": {"Co–Ni": 2.45, "Ni–Ni": 2.46, "Cr–Ni": 2.48}, "neighbours": {"Cr": "8 Ni (4 at 2.48, 2 at 2.51 and 2 at 2.53 Å) and 4 Co at 2.50 Å [cuboctahedron]", "Co": "10 Ni at 2.45 to 2.58 Å and 2 Cr at 2.50 Å [cuboctahedron]", "Ni1": "6 Ni (4 at 2.47 and 2 at 2.54 Å), 4 Co at 2.47 Å and 2 Cr at 2.53 Å [cuboctahedron]", "Ni2": "4 Co (2 at 2.45 and 2 at 2.46 Å), 7 Ni at 2.46 to 2.54 Å and 1 Cr at 2.51 Å [cuboctahedron]", "Ni3": "6 Ni (2 at 2.46, 2 at 2.47 and 2 at 2.48 Å), 2 Cr at 2.48 Å and 4 Co at 2.48 to 2.58 Å [cuboctahedron]"}, "shortest_distances_of_other_pairs_Å": {"Cr–Cr": 3.41, "Co–Co": 3.41}, "lowest_mixture_of_other_formulas": [{"formula": "CoNi8", "space_group": "I4/mmm", "share_of_atoms": 0.482, "formation_energy_eV_per_atom": -0.007, "structure_is_from": "Alexandria"}, {"formula": "CoNi", "space_group": "Pmma", "share_of_atoms": 0.393, "formation_energy_eV_per_atom": -0.024, "structure_is_from": "our own calculations"}, {"formula": "Cr", "share_of_atoms": 0.125}], "energy_above_that_mixture_meV_per_atom": 92}, "structure": {"cell": {"a": 5.056, "b": 10.112, "c": 3.414}, "sites": [["Cr", "2a", 0, 0, 0], ["Co", "4h", 0.2571, 0.1278, 0.5], ["Ni", "2c", 0, 0.5, 0], ["Ni", "4g", -0.0033, 0.7513, 0], ["Ni", "4h", 0.2478, 0.3746, 0.5]], "relaxed_in": "r²SCAN", "before_relaxation": {"source": "a calculated one from the Alexandria database", "space_group": "Pbam", "cell": {"a": 5.007, "b": 10.01, "c": 3.488}, "sites": [["Cr", "2a", 0, 0, 0], ["Co", "4h", 0.2449, 0.1238, 0.5], ["Ni", "2c", 0, 0.5, 0], ["Ni", "4g", 0.0048, 0.752, 0], ["Ni", "4h", 0.2455, 0.375, 0.5]]}}, "run_times": {"relaxation_and_ground_state": ["The learned potential PET-OMat, first guess at the structure, which DFT may not use (16 atoms): 9 s on 4 vCPUs (Intel Xeon).", "r²SCAN single point, 2 runs (16 atoms): 29 s (252 k-points, light settings) and 41 s (60 k-points, spin-polarised) on 4 vCPUs (Intel Xeon).", "r²SCAN single point, 31 runs (spin-polarised): from 21 s (16 atoms, 270 k-points, light settings) to 4.2 min (32 atoms, 135 k-points, light settings) on 16 vCPUs (Intel Xeon), summing to 37 min.", "r²SCAN relaxation, 3 runs (16 atoms, 216 k-points, spin-polarised): from 50 s (6 steps) to 2.1 min (7 steps) on 16 vCPUs (Intel Xeon), summing to 4.1 min.", "r²SCAN single point with band energies (16 atoms, 512 k-points, bands at 246 k-points, spin-polarised): 79 s on 16 vCPUs (Intel Xeon).", "Together these used 11 vCPU-hours."]}}